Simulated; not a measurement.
{"series": "A molecule breaks one of a surface atom's bonds (the etchant: H₂O; the surface: β-Si₃N₄(10-10) with 4.5 NH₂ and 4.5 NH per nm²; the site: 1; the bond: to *N (a back bond); the atom's end groups: (OH)₂; the atom's bonds to the solid: 2; the earlier steps: 1 × H₂O)", "what_changes": "the proton's relay", "about": "These values are gathered from the members' own records, and the series may have further members that aren't given here. A pair of members is compared in the methods that have both. The methods disagree on it if two put it in opposite orders, each by more than any stated margin, and it's otherwise too close to tell if one is within that margin. Signs are counted likewise. A percentage is null where the mean size is within the margin. Agreement between methods doesn't show that they're right.", "quantities": [{"quantity": "the barrier from the lowest earlier minimum on the surface to the saddle, in eV"}, {"quantity": "the largest rise on the whole way from the reactants to the products, any desorption included, in eV"}, {"quantity": "the saddle's energy from the gas, in eV"}, {"quantity": "the adsorption energy, in eV", "methods_and_checks": ["Plane-wave PAW DFT on slabs in VASP 6.6.1, with no zero-point terms. A learned potential proposed the structures, r²SCAN+rVV10 converged them, and any other method is a single point on those. Where 17 saddles from the same search were set against experiments, mostly for small molecules on silicon and metals, r²SCAN+rVV10's energy from the gas was off by 0.38 eV on average (70% of their mean size), and too low in 16. Against seven measured activation energies of eliminations from silanes, halodisilanes and germanes in the gas, r²SCAN+rVV10 with zero-point terms was off by 0.18 eV on average (8%), and missed our mark on the changes between like reactions (0.28 eV off, or about 100% of their mean size). On those molecules ωB97M-V (7%) and CCSD(T) (5%) met our marks. The highest step of one atom's removal didn't predict the measured activation energies of eight whole etches of Si and SiO₂, and missed our mark. Three of those, all by halogens or their atoms, had a stage for which no path to a stable product was found, and the other five were off by 0.8 eV on average (about 80%). These checks, and any counts of repeated searches, are from calculations in our DFT code, another code. The quickest 26 of 28 steps that were searched afresh in both codes had the same sort of outcome, though in one a search found only a part of the path. Their r²SCAN+rVV10 barriers and other energies differed by a mean 0.018 eV (under 2%), and by at most 0.05 eV but for two reaction energies (0.13 and 0.28 eV), whose searches probably found different products. The other 2 weren't compared. RPBE has no dispersion term, so can put a state that dispersion binds, as it does a large adsorbed molecule, far too high. The methods' agreement is therefore also counted without it. A value “on a cluster” is a hybrid's on the slab, corrected to the named method on a cluster that is cut from it, and so isn't independent of that hybrid's."], "members": [{"member": "H₂O", "r²SCAN+rVV10": -1.44, "CCSD(T) on a cluster": -1.32, "HSE06-D3(BJ)": -1.37, "rev-vdW-DF2": -1.36, "RPBE": -0.6, "ωB97M-V on a cluster": -1.35}, {"member": "a group of the surface", "r²SCAN+rVV10": -0.66, "CCSD(T) on a cluster": -0.6, "HSE06-D3(BJ)": -0.62, "rev-vdW-DF2": -0.63, "RPBE": -0.26, "ωB97M-V on a cluster": -0.61}, {"member": "none", "note": "Its own record lists a doubt.", "r²SCAN+rVV10": -0.66, "CCSD(T) on a cluster": -0.6, "HSE06-D3(BJ)": -0.62, "rev-vdW-DF2": -0.63, "RPBE": -0.26, "ωB97M-V on a cluster": -0.61}], "agreement": {"margin": 0.03, "all methods but CCSD(T) on a cluster and RPBE and ωB97M-V on a cluster": {"on_each_member's_sign": {"agree": 3, "disagree": 0}, "on_each_pair's_order": {"agree": 2, "disagree": 0, "too_close_to_tell": 1}}, "all methods": {"on_each_member's_sign": {"agree": 3, "disagree": 0}, "on_each_pair's_order": {"agree": 2, "disagree": 0, "too_close_to_tell": 1}}, "HSE06-D3(BJ) against r²SCAN+rVV10": {"on_each_member's_sign": {"agree": 3, "disagree": 0}, "on_each_pair's_order": {"agree": 2, "disagree": 0, "too_close_to_tell": 1}, "mean_difference": 0.05, "mean_absolute_difference_as_percent_of_the_mean_size": 5.4, "mean_absolute_difference_in_changes_between_members_as_percent_of_their_mean_size": 3.8}, "rev-vdW-DF2 against r²SCAN+rVV10": {"on_each_member's_sign": {"agree": 3, "disagree": 0}, "on_each_pair's_order": {"agree": 2, "disagree": 0, "too_close_to_tell": 1}, "mean_difference": 0.0467, "mean_absolute_difference_as_percent_of_the_mean_size": 5.1, "mean_absolute_difference_in_changes_between_members_as_percent_of_their_mean_size": 6.4}, "CCSD(T) on a cluster against r²SCAN+rVV10": {"on_each_member's_sign": {"agree": 3, "disagree": 0}, "on_each_pair's_order": {"agree": 2, "disagree": 0, "too_close_to_tell": 1}, "mean_difference": 0.08, "mean_absolute_difference_as_percent_of_the_mean_size": 8.7, "mean_absolute_difference_in_changes_between_members_as_percent_of_their_mean_size": 7.7}, "RPBE against r²SCAN+rVV10": {"on_each_member's_sign": {"agree": 3, "disagree": 0}, "on_each_pair's_order": {"agree": 2, "disagree": 0, "too_close_to_tell": 1}, "mean_difference": 0.547, "mean_absolute_difference_as_percent_of_the_mean_size": 59.4, "mean_absolute_difference_in_changes_between_members_as_percent_of_their_mean_size": 56.4}, "ωB97M-V on a cluster against r²SCAN+rVV10": {"on_each_member's_sign": {"agree": 3, "disagree": 0}, "on_each_pair's_order": {"agree": 2, "disagree": 0, "too_close_to_tell": 1}, "mean_difference": 0.0633, "mean_absolute_difference_as_percent_of_the_mean_size": 6.9, "mean_absolute_difference_in_changes_between_members_as_percent_of_their_mean_size": 5.1}}}, {"quantity": "the reaction energy, in eV", "methods_and_checks": ["Plane-wave PAW DFT on slabs in VASP 6.6.1, with no zero-point terms. A learned potential proposed the structures, r²SCAN+rVV10 converged them, and any other method is a single point on those. Where 17 saddles from the same search were set against experiments, mostly for small molecules on silicon and metals, r²SCAN+rVV10's energy from the gas was off by 0.38 eV on average (70% of their mean size), and too low in 16. Against seven measured activation energies of eliminations from silanes, halodisilanes and germanes in the gas, r²SCAN+rVV10 with zero-point terms was off by 0.18 eV on average (8%), and missed our mark on the changes between like reactions (0.28 eV off, or about 100% of their mean size). On those molecules ωB97M-V (7%) and CCSD(T) (5%) met our marks. The highest step of one atom's removal didn't predict the measured activation energies of eight whole etches of Si and SiO₂, and missed our mark. Three of those, all by halogens or their atoms, had a stage for which no path to a stable product was found, and the other five were off by 0.8 eV on average (about 80%). These checks, and any counts of repeated searches, are from calculations in our DFT code, another code. The quickest 26 of 28 steps that were searched afresh in both codes had the same sort of outcome, though in one a search found only a part of the path. Their r²SCAN+rVV10 barriers and other energies differed by a mean 0.018 eV (under 2%), and by at most 0.05 eV but for two reaction energies (0.13 and 0.28 eV), whose searches probably found different products. The other 2 weren't compared. RPBE has no dispersion term, so can put a state that dispersion binds, as it does a large adsorbed molecule, far too high. The methods' agreement is therefore also counted without it. A value “on a cluster” is a hybrid's on the slab, corrected to the named method on a cluster that is cut from it, and so isn't independent of that hybrid's. A relay comes back unchanged, so it can't change this energy. Any differences here only show which forms of the surface and the product each case's search found."], "members": [{"member": "H₂O", "note": "It's to the lowest product found. The path's own is -0.33 eV in r²SCAN+rVV10.", "r²SCAN+rVV10": -0.57, "HSE06-D3(BJ)": -0.45, "rev-vdW-DF2": -0.4, "RPBE": -0.02}, {"member": "a group of the surface", "note": "It's to the lowest product found, which is at another bond or site than the path. The path's own is -0.35 eV in r²SCAN+rVV10.", "r²SCAN+rVV10": -0.57, "HSE06-D3(BJ)": -0.45, "rev-vdW-DF2": -0.39, "RPBE": -0.02}, {"member": "none", "note": "Its own record lists a doubt. It's to the lowest product found, which is at another bond or site than the path. The path's own is -0.28 eV in r²SCAN+rVV10.", "r²SCAN+rVV10": -0.57, "HSE06-D3(BJ)": -0.45, "rev-vdW-DF2": -0.39, "RPBE": -0.02}], "agreement": {"margin": 0.03, "all methods but RPBE": {"on_each_member's_sign": {"agree": 3, "disagree": 0}, "on_each_pair's_order": {"agree": 0, "disagree": 0, "too_close_to_tell": 3}}, "all methods": {"on_each_member's_sign": {"agree": 0, "disagree": 0, "too_close_to_tell": 3}, "on_each_pair's_order": {"agree": 0, "disagree": 0, "too_close_to_tell": 3}}, "HSE06-D3(BJ) against r²SCAN+rVV10": {"on_each_member's_sign": {"agree": 3, "disagree": 0}, "on_each_pair's_order": {"agree": 0, "disagree": 0, "too_close_to_tell": 3}, "mean_difference": 0.12, "mean_absolute_difference_as_percent_of_the_mean_size": 21.1, "mean_absolute_difference_in_changes_between_members_as_percent_of_their_mean_size": null}, "rev-vdW-DF2 against r²SCAN+rVV10": {"on_each_member's_sign": {"agree": 3, "disagree": 0}, "on_each_pair's_order": {"agree": 0, "disagree": 0, "too_close_to_tell": 3}, "mean_difference": 0.177, "mean_absolute_difference_as_percent_of_the_mean_size": 31.0, "mean_absolute_difference_in_changes_between_members_as_percent_of_their_mean_size": null}, "RPBE against r²SCAN+rVV10": {"on_each_member's_sign": {"agree": 0, "disagree": 0, "too_close_to_tell": 3}, "on_each_pair's_order": {"agree": 0, "disagree": 0, "too_close_to_tell": 3}, "mean_difference": 0.55, "mean_absolute_difference_as_percent_of_the_mean_size": 96.5, "mean_absolute_difference_in_changes_between_members_as_percent_of_their_mean_size": null}}}]}